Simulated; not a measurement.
{"series": "The antiphase boundary on (1 1 0) in zinc-blende ZnS, by biaxial strain", "what_changes": "the biaxial strain", "about": "These values are gathered from the members' own records, and the series may have further members that aren't given here. A pair of members is compared in the methods that have both. The methods disagree on it if two put it in opposite orders, each by more than any stated margin, and it's otherwise too close to tell if one is within that margin. Signs are counted likewise. A percentage is null where the mean size is within the margin. Agreement between methods doesn't show that they're right.", "quantities": [{"quantity": "the fault's energy, in mJ/m²", "methods_and_checks": [{"for": ["−2% of biaxial strain", "+2% of biaxial strain"], "about": "r²SCAN relaxed a member in the DFT code, with plane waves and PAW, and any other functional is a single point on that structure, scaled to its own volume but for HSE06 and TASK. The strain lies in the fault's plane, and the crystal is free along the normal. Boundaries of this sort haven't been checked against measurements. The effect of strain or of carriers hasn't been checked against measurements."}, {"for": ["none"], "about": "r²SCAN relaxed a member in the DFT code, with plane waves and PAW, and any other functional is a single point on that structure, scaled to its own volume but for HSE06 and TASK. Boundaries of this sort haven't been checked against measurements."}], "members": [{"member": "−2% of biaxial strain", "note": "This boundary is only metastable. ", "r2SCAN": 2667.0, "HSE06": 2700.0, "PBEsol": 2433.0, "LDA": 2500.0}, {"member": "none", "note": "This boundary is only metastable. ", "r2SCAN": 2539.0, "HSE06": 2567.0, "PBEsol": 2320.0, "LDA": 2390.0}, {"member": "+2% of biaxial strain", "note": "This boundary is only metastable. ", "r2SCAN": 2406.0, "HSE06": 2429.0, "PBEsol": 2200.0, "LDA": 2273.0}], "agreement": {"margin": 2.0, "all methods": {"on_each_member's_sign": {"agree": 3, "disagree": 0}, "on_each_pair's_order": {"agree": 3, "disagree": 0}}, "HSE06 against r2SCAN": {"on_each_member's_sign": {"agree": 3, "disagree": 0}, "on_each_pair's_order": {"agree": 3, "disagree": 0}, "mean_difference": 28.0, "mean_absolute_difference_as_percent_of_the_mean_size": 1.1, "mean_absolute_difference_in_changes_between_members_as_percent_of_their_mean_size": 3.8}, "PBEsol against r2SCAN": {"on_each_member's_sign": {"agree": 3, "disagree": 0}, "on_each_pair's_order": {"agree": 3, "disagree": 0}, "mean_difference": -220.0, "mean_absolute_difference_as_percent_of_the_mean_size": 8.7, "mean_absolute_difference_in_changes_between_members_as_percent_of_their_mean_size": 10.7}, "LDA against r2SCAN": {"on_each_member's_sign": {"agree": 3, "disagree": 0}, "on_each_pair's_order": {"agree": 3, "disagree": 0}, "mean_difference": -150.0, "mean_absolute_difference_as_percent_of_the_mean_size": 5.9, "mean_absolute_difference_in_changes_between_members_as_percent_of_their_mean_size": 13.0}}}, {"quantity": "the narrowing of the gap in the repeated cell, in eV", "methods_and_checks": [{"for": ["−2% of biaxial strain", "+2% of biaxial strain"], "about": "Repeating the fault confines an edge that it doesn't bind, which lessens a narrowing or makes it negative. A lone fault has no such part. r²SCAN relaxed a member in the DFT code, with plane waves and PAW, and any other functional is a single point on that structure, scaled to its own volume but for HSE06 and TASK. Against 12 measured falls of an exciton's energy at stacking faults, HSE06's narrowing had a median error of 23% (0.03 eV). It was within 15% for six of seven faults in 4H-SiC and 78% too large for the (4,1) fault, and 31 to 52% too small in GaN, ZnO and GaAs. Other boundaries' levels weren't checked. Cells half as long again moved five narrowings by 0.02 eV (14%) on average, and more than doubled 3C-SiC's, which is polar. The effect of strain or of carriers hasn't been checked against measurements."}, {"for": ["none"], "about": "Repeating the fault confines an edge that it doesn't bind, which lessens a narrowing or makes it negative. A lone fault has no such part. r²SCAN relaxed a member in the DFT code, with plane waves and PAW, and any other functional is a single point on that structure, scaled to its own volume but for HSE06 and TASK. Against 12 measured falls of an exciton's energy at stacking faults, HSE06's narrowing had a median error of 23% (0.03 eV). It was within 15% for six of seven faults in 4H-SiC and 78% too large for the (4,1) fault, and 31 to 52% too small in GaN, ZnO and GaAs. Other boundaries' levels weren't checked. Cells half as long again moved five narrowings by 0.02 eV (14%) on average, and more than doubled 3C-SiC's, which is polar."}], "members": [{"member": "−2% of biaxial strain", "note": "This boundary is only metastable. ", "HSE06": 1.92, "r2SCAN": 1.734, "TASK": 2.471}, {"member": "none", "note": "This boundary is only metastable. ", "HSE06": 1.838, "r2SCAN": 1.648, "TASK": 2.353}, {"member": "+2% of biaxial strain", "note": "This boundary is only metastable. ", "HSE06": 1.59, "r2SCAN": 1.391, "TASK": 2.006}], "agreement": {"margin": 0.01, "all methods": {"on_each_member's_sign": {"agree": 3, "disagree": 0}, "on_each_pair's_order": {"agree": 3, "disagree": 0}}, "r2SCAN against HSE06": {"on_each_member's_sign": {"agree": 3, "disagree": 0}, "on_each_pair's_order": {"agree": 3, "disagree": 0}, "mean_difference": -0.192, "mean_absolute_difference_as_percent_of_the_mean_size": 10.8, "mean_absolute_difference_in_changes_between_members_as_percent_of_their_mean_size": 3.9}, "TASK against HSE06": {"on_each_member's_sign": {"agree": 3, "disagree": 0}, "on_each_pair's_order": {"agree": 3, "disagree": 0}, "mean_difference": 0.494, "mean_absolute_difference_as_percent_of_the_mean_size": 27.7, "mean_absolute_difference_in_changes_between_members_as_percent_of_their_mean_size": 40.9}}}]}